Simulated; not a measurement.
{"formula": "Rb4AuI2Br", "space_group": "P2/m", "property": "orbital make-up of the electronic states", "method": {"name": "r²SCAN+rVV10, with Löwdin's projections of the states", "program": "our DFT code", "known_error": "In our tests on 61 crystals, our DFT code and VASP agreed within 0.05 eV on a centre and 1 point on a share nine times in ten, but another choice of orbitals often changes a share by 10 to 60% of itself, and typically moves a centre by 0.1 eV, or by 0.3 for an early metal's d and 0.7 for a metal's p."}, "notes": ["Our DFT code projects the states on free atoms' orbitals, made orthogonal by Löwdin's method, and our own script averages over energy, so counts and shares are approximate.", "A shell's centre is the mean energy of the middle 80% of its filled states, over all its element's atoms, and its marks are the means around their 10% and 90% points. Its count includes its share of the bonds, so a formally empty shell has one too.", "Energies are from the valence-band top, and states are counted down to −12 eV, or −17 for Rb 4p, I 5p and Br 4p. A shell may have gaps between its marks, so its centre is a mean and needn't be a level. Weight in a distant band can pull a mark far out, and the centre too.", "The shares of the highest filled and the lowest empty state are means over any states that are degenerate with them. Those within 0.3 eV can differ, since a flatter band nearby can outweigh that state.", "These states are calculated without spin–orbit coupling, which would split Au 5d, Br 4p, I 5p and Rb 4p.", "The remaining notes are on the crystal's structure and ground state.", "In our tests on compounds of Rh, Ir, Pd, Pt or Au with oxygen or a halogen, the gap in r²SCAN+rVV10 was typically 30 to 50% narrower than HSE06's, which may itself be too wide.", "With spin–orbit coupling a gap in r²SCAN+rVV10 is usually too narrow, so it needn't be nearer the real one than the gap without."], "caution": "Some of these results are doubtful; see the notes after them.", "values": {"filled_shells": {"Rb 4p": {"electrons_per_atom": 6.0, "centre_eV": -9.7, "lower_mark_eV": -9.8, "upper_mark_eV": -9.6}, "Au 5d": {"electrons_per_atom": 10.0, "centre_eV": -0.98, "lower_mark_eV": -1.1, "upper_mark_eV": -0.9}, "I 5p": {"electrons_per_atom": 5.7, "centre_eV": -0.78, "lower_mark_eV": -1.2, "upper_mark_eV": -0.5}, "Br 4p": {"electrons_per_atom": 5.8, "centre_eV": -1.37, "lower_mark_eV": -1.6, "upper_mark_eV": -1.0}}, "shares_within_0.3_eV_of_the_valence_band_top_percent": {"I 5p": 18, "Br 4p": 1, "Au 5d": 1, "the rest": 80}, "shares_within_0.3_eV_of_the_conduction_band_bottom_percent": {"I 5p": 3, "Br 4p": 1, "the rest": 97}, "shares_of_the_highest_filled_state_percent": {"I 5p": 6, "Au 5d": 1, "the rest": 93}, "shares_of_the_lowest_empty_state_percent": {"I 5p": 4, "the rest": 96}}, "structure": {"cell": {"a": 8.683, "b": 5.002, "c": 8.655, "beta": 109.45}, "sites": [["Rb", "2m", 0.2569, 0, 0.7673], ["Rb", "2n", 0.2459, 0.5, 0.2337], ["Au", "1a", 0, 0, 0], ["I", "1f", 0, 0.5, 0.5], ["I", "1g", 0.5, 0, 0.5], ["Br", "1e", 0.5, 0.5, 0]], "relaxed_in": "r²SCAN+rVV10", "starting_structure": "a calculated one from the Alexandria database"}, "ground_state": {"method": "r²SCAN+rVV10", "program": "our DFT code", "energy_above_hull_meV_per_atom": 35, "magnetic_order": "none"}, "notes_on_the_results": {"notes": ["The highest energy at which Rb 4p holds most of the states is −9.49 eV, and the next band begins 7.80 eV above that.", "The rest of the states lies in shells that aren't named, such as most elements' outer s, or in no orbital, as between the atoms. At the valence-band top and conduction-band bottom it is so large that the named shells are a poor description. Most metals' empty p shells aren't projected on, so their neighbours' counts and shares take in part of that weight."]}, "run_times": {"this_property": ["Our DFT code, r²SCAN+rVV10 single point with density of states (8 atoms, 45 k-points, 539-point k-mesh for the density of states): 30 s on 16 vCPUs (Intel Xeon)."]}}